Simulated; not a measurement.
{"formula": "LaCe(AsO4)2", "space_group": "I-4m2", "property": "relaxed structure and formation energy", "method": {"name": "r²SCAN+U (U = 1 eV on Ce)", "program": "dft", "known_error": "On oxides and halides of Ce and uranium in our tests, it missed measured formation enthalpies by 0.04 eV per atom on average."}, "notes": ["A learned potential took the relaxation's first steps, and DFT finished it. No distortion of lower symmetry was looked for, except any that an order of spins or orbitals brings, so the crystal may be unstable against one.", "The hull is built from a list of measured and predicted phases of these elements, in the same method. Most of those were relaxed by a learned potential and then loosely by DFT, which in a few left the potential's cell as it was.", "The energies of the metals with a U, and of O₂, F₂ and Cl₂, each have a shift that is fitted to measured formation enthalpies.", "A label such as As1 counts that element's sites, in the structure's order.", "Our list of phases has no other structure of this formula, so none was compared.", "The electrons with a U may settle in several states, and this is the lowest that a search found in this cell. The moment on Ce is the spin alone, without the orbital moment, which opposes the spin and is usually larger.", "In our tests on UO₂, CeO₂ and CeF₃, the gap in r²SCAN+U was about 1 to 3 eV too narrow (against the measured gaps in Chen and Kaltsoyannis, J. Phys. Chem. C 126, 11426, 2022; Lukens et al., Chemical Science, 2023; and Itoh et al., Journal of Luminescence, 2009).", "r²SCAN+U can choose the wrong magnetic order, or give one to a crystal that really has none."], "caution": "Some of these results are doubtful; see the notes after them.", "structure": {"cell": {"a": 7.373, "c": 6.551}, "sites": [["La", "2a", 0, 0, 0], ["Ce", "2c", 0, 0.5, 0.25], ["As", "2b", 0, 0, 0.5], ["As", "2d", 0, 0.5, 0.75], ["O", "8i", 0.1778, 0, 0.6634], ["O", "8i", 0.3234, 0, 0.0854]], "relaxed_in": "r²SCAN+U (U = 1 eV on Ce)", "before_relaxation": {"source": "a calculated one from the Alexandria database", "space_group": "I-4m2", "cell": {"a": 7.431, "c": 6.602}, "sites": [["La", "2a", 0, 0, 0], ["Ce", "2c", 0, 0.5, 0.25], ["As", "2b", 0, 0, 0.5], ["As", "2d", 0, 0.5, 0.75], ["O", "8i", 0.1792, 0, 0.667], ["O", "8i", 0.3228, 0, 0.0813]]}}, "values": {"formation_energy_eV_per_atom": -2.683, "energy_above_hull_meV_per_atom": 12, "band_gap_eV": 1.93, "gap_is_direct": false, "least_direct_gap_eV": 1.95, "density_g_per_cm3": 5.19, "volume_Å3_per_atom": 14.84, "magnetic_order": "ferromagnetic", "kind_of_order_is_decided_in_this_method": false, "net_moment_μB_per_formula_unit": 1.0, "dimensions_of_bonding": 3, "is_polar": false, "nearest_neighbours_Å": {"As–O": 1.69, "Ce–O": 2.44, "La–O": 2.45}, "neighbours": {"La": "8 O (4 at 2.45 and 4 at 2.56 Å) [distorted LaO₈ triangular dodecahedron]", "Ce": "8 O (4 at 2.44 and 4 at 2.55 Å) [distorted CeO₈ triangular dodecahedron]", "As1": "4 O at 1.69 Å [AsO₄ tetrahedron, angles 102 to 114°]", "As2": "4 O at 1.69 Å [AsO₄ tetrahedron, angles 101 to 114°]", "O1": "1 As at 1.69 Å, 1 Ce at 2.44 Å and 1 La at 2.56 Å", "O2": "1 As at 1.69 Å, 1 La at 2.45 Å and 1 Ce at 2.55 Å"}, "lowest_mixture_of_other_formulas": [{"formula": "CeAsO4", "space_group": "P2_1/c", "share_of_atoms": 0.5, "formation_energy_eV_per_atom": -2.683, "structure_is_from": "the Materials Project"}, {"formula": "LaAsO4", "space_group": "P2_1/c", "share_of_atoms": 0.5, "formation_energy_eV_per_atom": -2.706, "structure_is_from": "the Materials Project"}], "energy_above_that_mixture_meV_per_atom": 12}, "notes_on_the_results": {"notes": ["The lowest orders that were compared lie within 1 meV per magnetic atom of each other, so in this method the crystal would order only below about 10 K, if at all, unless other pairs of spins couple more strongly.", "Through its 8 O, La shares edges with 4 Ce and 2 As, and corners with 4 As. Through its 8 O, Ce shares edges with 4 La and 2 As, and corners with 4 As. Through its 4 O, As1 shares edges with 2 La, and corners with 4 Ce. Through its 4 O, As2 shares edges with 2 Ce, and corners with 4 La.", "The formation energy is relative to double hcp La, Ce's fitted energy, black As (not its usual form) and O₂'s fitted energy.", "The magnetic order is undecided, since the lowest states are too close to rank with confidence.", "Occupations of the f shells' natural orbitals, out of 1 for each spin, with U = 1 eV on Ce: Ce, majority 1.00, 0.02 × 3, 0.01 × 3 and minority 0.02 × 3, 0.01 × 4.", "The band gap is indirect, from the zone-boundary point k = (1, 0, 0) to a point near k = (0, 0, 0.61). Both edges of the gap belong to the majority spin. The least direct gap within one spin lies at a point near k = (0, 0, 0.61). Here k is in the reciprocal axes of the conventional cell."]}, "run_times": {"relaxation_and_ground_state": ["The learned potential PET-MAD, first guess at the structure, which DFT may not use (12 atoms): 11 s on 4 vCPUs (Intel Xeon).", "r²SCAN+U single point, 10 runs: from 5 s (12 atoms, 45 k-points, light settings) to 48 s (12 atoms, 6×6×6 k-mesh, spin-polarised) on 4 vCPUs, summing to 3.7 min.", "r²SCAN+U single point, 3 runs (spin-polarised): from 18 s (24 atoms, 108 k-points) to 37 s (24 atoms, 32 k-points, light settings) on 16 vCPUs, summing to 79 s.", "r²SCAN+U search for the lowest filling of the orbitals, 2 runs (12 atoms, 3×3×3 k-mesh, spin-polarised, light settings): 12 to 17 s each on 4 vCPUs.", "r²SCAN+U relaxation (12 atoms, 45 k-points, spin-polarised, 5 steps): 69 s on 4 vCPUs (Intel Xeon).", "r²SCAN+U single point with band energies, 2 runs (12 atoms, 6×6×6 k-mesh, spin-polarised): 22 s (bands at 61 k-points) and 22 s (bands at 36 k-points) on 16 vCPUs (Intel Xeon).", "Together these used 55 vCPU-minutes."]}}